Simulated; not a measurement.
{"formula": "In6ReO12", "space_group": "R-3", "property": "relaxed structure and formation energy", "method": {"name": "r²SCAN", "program": "dft", "known_error": "On oxides and halides in our tests, it missed measured formation enthalpies by 0.07 eV per atom and volumes by 1% on average. Its competing phases and elements may have used any of our builds. Put on one zero, their energies agreed within 0.13 meV per atom in nine of ten, but about one magnetic run in fifty ended in another state."}, "notes": ["A learned potential took the relaxation's first steps, and DFT finished it. No distortion of lower symmetry was looked for, except any that an order of spins or orbitals brings, so the crystal may be unstable against one.", "The values with spin–orbit coupling rest on a further run, with no atom moved and the spins started along c. All the others leave it out.", "The hull is built from a list of measured and predicted phases of these elements, in the same method. Most of those were relaxed by a learned potential and then loosely by DFT, which in a few left the potential's cell as it was.", "In our tests the cohesive energies of 22 transition metals missed by 0.4 eV per atom on average, and a compound carries its elements' errors in proportion.", "A label such as O1 counts that element's sites, in the structure's order.", "The formation energy is relative to tetragonal In, hcp Re and O₂ molecules.", "Our list of phases has no other structure of this formula, so none was compared.", "Its gap is called direct or indirect in the zone of the magnetic cell, which is twice as large as the crystal's primitive cell and folds its bands.", "The magnetic orders were compared without spin–orbit coupling, which is strong on Re, and can change which is lowest.", "r²SCAN can choose the wrong magnetic order, or give one to a crystal that really has none."], "caution": "Some of these results are doubtful; see the notes after them.", "structure": {"cell": {"a": 9.528, "c": 8.928}, "sites": [["In", "18f", 0.0329, 0.2482, 0.645], ["Re", "3a", 0, 0, 0], ["O", "18f", 0.0155, 0.177, 0.8838], ["O", "18f", 0.0198, 0.2185, 0.3943]], "relaxed_in": "r²SCAN", "before_relaxation": {"source": "a calculated one from the Materials Project", "space_group": "R-3", "cell": {"a": 9.665, "c": 9.062}, "sites": [["In", "18f", 0.0324, 0.2479, 0.6448], ["Re", "3a", 0, 0, 0], ["O", "18f", 0.0134, 0.1751, 0.8834], ["O", "18f", 0.0194, 0.2187, 0.3947]]}}, "values": {"formation_energy_eV_per_atom": -1.79, "energy_above_hull_meV_per_atom": 43, "cohesive_energy_eV_per_atom": 4.74, "band_gap_eV": 0.45, "gap_is_direct": false, "least_direct_gap_eV": 0.48, "density_g_per_cm3": 7.57, "volume_Å3_per_atom": 12.31, "magnetic_order": "antiferromagnetic", "kind_of_order_is_decided_in_this_method": true, "net_moment_μB_per_formula_unit": 0.0, "formation_energy_with_spin_orbit_eV_per_atom": -1.785, "band_gap_with_spin_orbit_eV": 0.36, "dimensions_of_bonding": 3, "is_polar": false, "nearest_neighbours_Å": {"Re–O": 1.92, "In–O": 2.08}, "neighbours": {"In": "7 O (6 at 2.08 to 2.28 and 1 at 2.82 Å)", "Re": "6 O at 1.92 Å [ReO₆ octahedron, angles 86 to 94°]", "O1": "1 Re at 1.92 Å and 3 In (1 at 2.22, 1 at 2.28 and 1 at 2.82 Å)", "O2": "4 In at 2.08 to 2.25 Å"}, "shortest_distances_of_other_pairs_Å": {"In–In": 3.33, "In–Re": 3.57}, "lowest_mixture_of_other_formulas": [{"formula": "In2O3", "space_group": "Ia-3", "share_of_atoms": 0.789, "formation_energy_eV_per_atom": -1.851, "structure_is_from": "the Materials Project"}, {"formula": "ReO3", "space_group": "Pm-3m", "share_of_atoms": 0.21, "formation_energy_eV_per_atom": -1.765, "structure_is_from": "the Materials Project"}], "energy_above_that_mixture_meV_per_atom": 43}, "notes_on_the_results": {"notes": ["Through its 7 O, In shares edges with 8 In and 1 Re, and corners with 2 In and 1 Re. Through its 6 O, Re shares edges with 6 In, and corners with 6 In.", "The relaxed crystal is itself among the listed phases, one from the Materials Project, and the Materials Project or the COD lists a sample in its space group.", "Without a U, the gap in r²SCAN of a compound with moments on an open d shell can be several times too narrow."]}, "run_times": {"relaxation_and_ground_state": ["r²SCAN single point, 2 runs (19 atoms): 9 s (100 k-points, light settings) and 16 s (54 k-points, spin-polarised) on 4 vCPUs (AMD EPYC).", "r²SCAN single point, 8 runs (spin-polarised): from 7 s (19 atoms, 100 k-points, light settings) to 23 s (38 atoms, 64 k-points, light settings) on 16 vCPUs (AMD EPYC), summing to 1.7 min.", "r²SCAN relaxation (19 atoms, 100 k-points, spin-polarised, 6 steps): 15 s on 16 vCPUs (AMD EPYC).", "r²SCAN single point with band energies, 3 runs (38 atoms, spin-polarised): from 14 s (3×3×3 k-mesh, bands at 10 k-points) to 54 s (80 k-points, bands at 70 k-points) on 16 vCPUs (AMD EPYC), summing to 84 s.", "r²SCAN+SOC single point with band energies (38 atoms, 3×3×3 k-mesh, bands at 10 k-points): 3.5 min on 16 vCPUs (AMD EPYC).", "Together these used 1.8 vCPU-hours."]}}